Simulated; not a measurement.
{"formula": "NbPt3", "space_group": "P2_1/m", "property": "relaxed structure and ground state", "method": {"name": "PBEsol", "program": "dft", "in_general": "The crystal is relaxed with density functional theory in a plane-wave PAW code, using PBEsol, a GGA functional, with spin. DFT starts from a learned potential's guess (PET-MAD or PET-OMat) where that lies near the starting structure, and from the starting structure too where the guess goes far. A few collinear magnetic orders are tried wherever a moment survives, and the relaxation keeps the starting symmetry unless such an order lowers it. All this is at 0 K, for perfectly ordered crystals, without zero-point energy, spin–orbit coupling, a Hubbard U or long-range dispersion forces."}, "values": {"volume_Å3_per_atom": 15.38, "density_g_per_cm3": 18.3, "formation_energy_eV_per_atom": -0.691, "band_gap_eV": 0.0, "magnetic_order": "none"}, "structure": {"cell": {"a": 4.871, "b": 5.538, "c": 9.283, "beta": 100.7}, "sites": [["Nb", "2e", 0.1199, 0.25, 0.3776], ["Nb", "2e", 0.2876, 0.25, 0.8727], ["Pt", "2e", 0.7076, 0.25, 0.1281], ["Pt", "2e", 0.8902, 0.25, 0.6242], ["Pt", "4f", 0.2082, 0.0015, 0.1229], ["Pt", "4f", 0.3808, 0.5009, 0.626]], "relaxed_in": "PBEsol", "starting_structure": "a calculated one from the Materials Project", "before_relaxation": {"space_group": "P2_1/m", "cell": {"a": 4.908, "b": 5.582, "c": 9.37, "beta": 100.65}, "sites": [["Nb", "2e", 0.1201, 0.25, 0.3779], ["Nb", "2e", 0.2867, 0.25, 0.8724], ["Pt", "2e", 0.7069, 0.25, 0.1278], ["Pt", "2e", 0.8907, 0.25, 0.6246], ["Pt", "4f", 0.2083, 0.0016, 0.1228], ["Pt", "4f", 0.3809, 0.5009, 0.6259]]}}, "notes_on_the_results": {"notes": ["Relaxed NbPt₃: space group P2_1/m, 16 atoms in the primitive cell, 15.38 Å³ per atom, 18.30 g/cm³", "Neighbours: Nb1 has 12 Pt at 2.73 to 2.84 Å [anticuboctahedron]. Nb2 has 12 Pt at 2.72 to 2.83 Å [cuboctahedron]. Pt1 has 8 Pt (2 at 2.77, 2 at 2.79 and 4 at 2.81 Å) and 4 Nb (3 at 2.77 and 1 at 2.83 Å) [cuboctahedron]. Pt2 has 4 Nb (1 at 2.72, 1 at 2.73 and 2 at 2.77 Å) and 8 Pt (2 at 2.76, 2 at 2.81 and 4 at 2.85 Å) [anticuboctahedron]. Pt3 has 8 Pt at 2.75 to 2.85 Å and 4 Nb (2 at 2.79, 1 at 2.82 and 1 at 2.84 Å) [cuboctahedron]. Pt4 has 8 Pt at 2.76 to 2.85 Å and 4 Nb (2 at 2.79 and 2 at 2.80 Å) [anticuboctahedron]. The shortest Nb–Nb distance is 3.90 Å.", "Formation energy: −0.691 eV per atom, from bcc Nb (space group Im-3m) and fcc Pt (space group Fm-3m).", "Magnetism: no moments. No lower state came from starting with parallel or opposed spins.", "Band gap (PBEsol): none, so it is a metal. The density of states at the Fermi level, averaged over about 0.1 eV, is 0.45 per eV per atom."]}, "run_times": {"this_calculation": ["PBEsol single point, 3 runs (16 atoms): from 11 s (140 k-points, light settings) to 14 s (36 k-points, spin-polarised) on 4 vCPUs (AMD EPYC), summing to 36 s.", "PBEsol single point, 9 runs: from 7 s (16 atoms, 140 k-points, spin-polarised, light settings) to 23 s (32 atoms, 72 k-points, spin-polarised, light settings) on 16 vCPUs, summing to 2.4 min.", "PBEsol relaxation (16 atoms, 168 k-points, 6 steps): 15 s on 16 vCPUs (AMD EPYC).", "PBEsol single point with band energies (16 atoms, 192 k-points, bands at 261 k-points): 31 s on 16 vCPUs (Intel Xeon).", "Together these used 53 vCPU-minutes."]}}